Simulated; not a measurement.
{"formula": "Na2MnGeO4", "space_group": "Pc", "property": "surface energy and band edges", "of": {"face": "(1 0 0)", "terminations": ["Na, with O at 0.62 Å beneath it as cut", "O, with Mn at 0.18 Å beneath it as cut"]}, "method": {"name": "r²SCAN+U (U = 1.7 eV on Mn) on a slab", "program": "dft"}, "notes": ["The cut breaks 11.7 Na–O (2.32 to 2.34 Å) and 3.9 Mn–O (2.03 Å) bonds per nm², for the two new faces together.", "The slab's two sides differ, so its energy and stress are their means, and any pair of numbers is in the order of the terminations.", "With a U, the d or f electrons at a face may have several states, and no other was sought.", "The slab is bare and stoichiometric. A learned potential (PET-OMat) chose its cut.", "The remaining notes are on the crystal's structure and ground state.", "In our tests on oxides of divalent Mn or Ni, the gap in r²SCAN with a U was mostly too narrow, by up to 1.8 eV.", "r²SCAN+U can choose the wrong magnetic order, or give one to a crystal that really has none."], "caution": "Some of these results are doubtful; see the notes after them.", "structure": {"cell": {"a": 5.41, "b": 5.768, "c": 8.92, "beta": 127.16}, "sites": [["Na", "2a", 0, 0.1676, 0], ["Na", "2a", 0.2529, 0.3226, 0.7555], ["Mn", "2a", 0.7383, 0.32, 0.2478], ["Ge", "2a", 0.4872, 0.1813, 0.5021], ["O", "2a", 0.1435, 0.1995, 0.4823], ["O", "2a", 0.4131, 0.3004, 0.2967], ["O", "2a", 0.5941, 0.1125, 0.0217], ["O", "2a", 0.7799, 0.336, 0.7054]], "relaxed_in": "r²SCAN+U (U = 1.7 eV on Mn)", "starting_structure": "a calculated one from the Open Quantum Materials Database", "slab": {"atoms": 160, "thickness_A": 21.6, "surface_cell": {"a": 8.92, "b": 11.54, "gamma": 90.0}}}, "values": {"mean_surface_energy_J_per_m2": null, "ionisation_energy_eV": null, "electron_affinity_eV": null}, "ground_state": {"method": "r²SCAN+U", "program": "dft", "energy_above_hull_meV_per_atom": 0, "magnetic_order": "antiferromagnetic"}, "notes_on_the_results": {"notes": ["As cut, the slab has an electric field inside, from a polar cut or from charge that passes between its sides, and it wasn't relaxed. Another termination of this face needn't have one. Such a field tilts a slab's levels, and makes its energy depend on its thickness. So its figures are unreliable, and none is given as a value."], "on_the_method": {"known_error": "None applies, since it gives no value."}}, "run_times": {"this_property": ["The learned potential PET-OMat, first guess at the structure, which DFT may not use (32 atoms): 11 s on 4 vCPUs (AMD EPYC).", "The learned potential PET-OMat, screening and relaxations of candidate slabs, 5 runs: from 2.1 min (at most 96 atoms, 1 face) to 7.8 min (at most 200 atoms, 5 faces) on 16 vCPUs, summing to 22 min.", "r²SCAN+U relaxation in a fixed cell, 4 runs (4 k-points, spin-polarised, cell with vacuum, 5 steps): from 33 s (64 atoms) to 4.2 min (160 atoms) on 16 vCPUs (AMD EPYC), summing to 8.1 min.", "r²SCAN+U single point, 22 runs (spin-polarised): from 26 s (32 atoms, 36 k-points) to 18 min (96 atoms, 36 k-points, cell with vacuum) on 16 vCPUs (AMD EPYC), summing to 1.9 h.", "r²SCAN+U single point, 2 runs (160 atoms, spin-polarised, cell with vacuum): 20 min (30 k-points) and 21 min (35 k-points) on 32 vCPUs (AMD EPYC).", "r²SCAN+U single point with band energies, 3 runs (spin-polarised): from 15 s (32 atoms, 16 k-points, bands at 1 k-point) to 13 min (160 atoms, 6 k-points, bands at 14 k-points, cell with vacuum) on 16 vCPUs (AMD EPYC), summing to 18 min.", "HSE06 single point, 3 runs (spin-polarised): from 47 s (32 atoms, 16 k-points) to 7.9 min (96 atoms, 4 k-points, cell with vacuum) on 16 vCPUs (AMD EPYC), summing to 11 min.", "Together these used 68 vCPU-hours.", "These runs were for 7 cuts of its faces together."]}}